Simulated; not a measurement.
{"material": "amorphous Zn₀.₉Si₀.₁O₁.₁ on GaN", "family": "amorphous insulators on GaN and silicon carbide", "design": {"channel": "GaN", "host": "Zn", "guest": "Si", "share": 0.1, "nitrogen": 0}, "what": "one periodic stack of amorphous Zn₀.₉Si₀.₁O₁.₁ and GaN(0001), with two interfaces", "formula": "Ga120Zn62H18N120O85Si7", "method": "Quenched from the melt with the learned potential PET-MAD, and partly relaxed in r²SCAN with the channel's inner planes held. The barriers use this stack's line-up, HSE06 edges for the channel, and dielectric-dependent PBE0 edges for the vibrating glass. The channel is two mirrored halves, whose backs are capped with hydrogen and face each other across a gap.", "check_against_measurements": {"summary": "Barriers for holes were compared with 18 photoemission values from three groups, mostly of simple oxides on GaN. A change of insulator within one group's values was 0.63 eV off, against 1.03 eV for predicting no change, but among the metal oxides alone it was hardly better than predicting no change. Barriers for electrons failed the same check (1.6 eV off, no better than no change), and oxynitrides, the interface's own dipole and the other properties are unchecked.", "properties": {"barrier for holes": {"bar": "missed, with an error in a change of 0.63 eV, where 0.5 was allowed and predicting no change gives 1.03", "least_change_taken_as_resolved": "0.65 eV"}}, "failed": {"barrier for electrons": "an error in a change of 1.63 eV, against a bar of 0.50 and 1.60 for predicting no change"}}, "known_limit": "Against 12 measured cases on GaN and SiC, ten of this method's conduction edges were within about 0.8 eV, as often high as low. MgO's was about 3 eV too low, and that of an oxide of Al and Ti 1.5 eV too high. So a change in the barrier for electrons between insulators was no better than predicting none.", "caveats": ["By our own rule, a cell is partly crystallised if its cations' strongest Bragg peak is over half a perfect crystal's. Glassy ones have 0.15 to 0.4 of it, and some lie between.", "The hybrid's gaps of these glasses can miss those of real films by about 2 eV either way. Silica's is 9.9 eV against a measured 8.9 (Afanas'ev and Stesmans, 2000), and MgO's barriers on GaN are 2.3 eV for holes and 0.1 for electrons, against a measured 1.2 and 2.8 (Supardan and colleagues, 2019)."], "against_photoemission": "This very pair wasn't compared. In the check's ZnO on GaN, the barrier for holes is 0.71 eV below one group's measured value. This design may miss by another amount.", "quench_ps": 14.4, "partly_crystallised": false, "strongest_bragg_peak_of_the_cations": 0.162, "barriers_ev": {"electrons": 0.213, "holes": 0.379}, "r2scan_gap_at_one_k_point_ev": 1.859, "largest_force_left_ev_angstrom": 0.062, "structure_from_learned_potential": {"lattice_angstrom": [[9.567, 5.524, 0.0], [-9.567, 5.524, 0.0], [0.0, 0.0, 49.67]], "sites_fractional": [["Ga", 0.0022, 0.5026, 0.5632], ["Ga", 0.1671, 0.8332, 0.5665], ["Ga", 0.0004, 0.0034, 0.5655], ["Ga", 0.1705, 0.3337, 0.5612], ["Ga", 0.3377, 0.6686, 0.567], ["Ga", 0.3327, 0.1643, 0.5637], ["Ga", 0.498, 0.4975, 0.5646], ["Ga", 0.6645, 0.8324, 0.5641], ["Ga", 0.4978, 0.9972, 0.5647], ["Ga", 0.6691, 0.3346, 0.564], ["Ga", 0.8317, 0.6635, 0.5661], ["Ga", 0.8322, 0.166, 0.5636], ["N", 0.1699, 0.6683, 0.5528], ["N", 0.3308, 0.9979, 0.5519], ["N", 0.1659, 0.1644, 0.5506], ["N", 0.3367, 0.5037, 0.5514], ["N", 0.4994, 0.8328, 0.5513], ["N", 0.5021, 0.3332, 0.552], ["N", 0.6664, 0.6627, 0.5529], ["N", 0.8334, 1.0, 0.5516], ["N", 0.6655, 0.1667, 0.5518], ["N", 0.8348, 0.5016, 0.5515], ["N", 0.9978, 0.8316, 0.5538], ["N", 0.0014, 0.3345, 0.5518], ["Ga", 0.1683, 0.6678, 0.5131], ["Ga", 0.3329, 0.9993, 0.5127], ["Ga", 0.1661, 0.1654, 0.5119], ["Ga", 0.3347, 0.502, 0.5123], ["Ga", 0.4996, 0.8331, 0.5126], ["Ga", 0.5003, 0.3334, 0.5125], ["Ga", 0.6669, 0.666, 0.5129], ["Ga", 0.8336, 0.9998, 0.5125], ["Ga", 0.666, 0.1663, 0.5125], ["Ga", 0.8333, 0.5006, 0.5123], ["Ga", 0.9999, 0.833, 0.5135], ["Ga", 0.9998, 0.3333, 0.5121], ["N", 0.0, 0.5, 0.4997], ["N", 0.1667, 0.8333, 0.4997], ["N", 0.0, 0.0, 0.4997], ["N", 0.1667, 0.3333, 0.4997], ["N", 0.3333, 0.6667, 0.4997], ["N", 0.3333, 0.1667, 0.4997], ["N", 0.5, 0.5, 0.4997], ["N", 0.6667, 0.8333, 0.4997], ["N", 0.5, 0.0, 0.4997], ["N", 0.6667, 0.3333, 0.4997], ["N", 0.8333, 0.6667, 0.4997], ["N", 0.8333, 0.1667, 0.4997], ["Ga", 0.0, 0.5, 0.4603], ["Ga", 0.1667, 0.8333, 0.4603], ["Ga", 0.0, 0.0, 0.4603], ["Ga", 0.1667, 0.3333, 0.4603], ["Ga", 0.3333, 0.6667, 0.4603], ["Ga", 0.3333, 0.1667, 0.4603], ["Ga", 0.5, 0.5, 0.4603], ["Ga", 0.6667, 0.8333, 0.4603], ["Ga", 0.5, 0.0, 0.4603], ["Ga", 0.6667, 0.3333, 0.4603], ["Ga", 0.8333, 0.6667, 0.4603], ["Ga", 0.8333, 0.1667, 0.4603], ["N", 0.1667, 0.6667, 0.4474], ["N", 0.3333, 1.0, 0.4474], ["N", 0.1667, 0.1667, 0.4474], ["N", 0.3333, 0.5, 0.4474], ["N", 0.5, 0.8333, 0.4474], ["N", 0.5, 0.3333, 0.4474], ["N", 0.6667, 0.6667, 0.4474], ["N", 0.8333, 1.0, 0.4474], ["N", 0.6667, 0.1667, 0.4474], ["N", 0.8333, 0.5, 0.4474], ["N", 0.0, 0.8333, 0.4474], ["N", 1.0, 0.3333, 0.4474], ["Ga", 0.1667, 0.6667, 0.408], ["Ga", 0.3333, 1.0, 0.408], ["Ga", 0.1667, 0.1667, 0.408], ["Ga", 0.3333, 0.5, 0.408], ["Ga", 0.5, 0.8333, 0.408], ["Ga", 0.5, 0.3333, 0.408], ["Ga", 0.6667, 0.6667, 0.408], ["Ga", 0.8333, 1.0, 0.408], ["Ga", 0.6667, 0.1667, 0.408], ["Ga", 0.8333, 0.5, 0.408], ["Ga", 0.0, 0.8333, 0.408], ["Ga", 1.0, 0.3333, 0.408], ["N", 0.0, 0.5, 0.3951], ["N", 0.1667, 0.8333, 0.3951], ["N", 0.0, 0.0, 0.3951], ["N", 0.1667, 0.3333, 0.3951], ["N", 0.3333, 0.6667, 0.3951], ["N", 0.3333, 0.1667, 0.3951], ["N", 0.5, 0.5, 0.3951], ["N", 0.6667, 0.8333, 0.3951], ["N", 0.5, 0.0, 0.3951], ["N", 0.6667, 0.3333, 0.3951], ["N", 0.8333, 0.6667, 0.3951], ["N", 0.8333, 0.1667, 0.3951], ["Ga", 0.0, 0.5, 0.3557], ["Ga", 0.1667, 0.8333, 0.3557], ["Ga", 0.0, 0.0, 0.3557], ["Ga", 0.1667, 0.3333, 0.3557], ["Ga", 0.3333, 0.6667, 0.3557], ["Ga", 0.3333, 0.1667, 0.3557], ["Ga", 0.5, 0.5, 0.3557], ["Ga", 0.6667, 0.8333, 0.3557], ["Ga", 0.5, 0.0, 0.3557], ["Ga", 0.6667, 0.3333, 0.3557], ["Ga", 0.8333, 0.6667, 0.3557], ["Ga", 0.8333, 0.1667, 0.3557], ["N", 0.1667, 0.6667, 0.3428], ["N", 0.3333, 1.0, 0.3428], ["N", 0.1667, 0.1667, 0.3428], ["N", 0.3333, 0.5, 0.3428], ["N", 0.5, 0.8333, 0.3428], ["N", 0.5, 0.3333, 0.3428], ["N", 0.6667, 0.6667, 0.3428], ["N", 0.8333, 1.0, 0.3428], ["N", 0.6667, 0.1667, 0.3428], ["N", 0.8333, 0.5, 0.3428], ["N", 0.0, 0.8333, 0.3428], ["N", 1.0, 0.3333, 0.3428], ["H", 0.3333, 1.0, 0.3223], ["H", 0.1667, 0.1667, 0.3223], ["H", 0.3333, 0.5, 0.3223], ["H", 0.5, 0.8333, 0.3223], ["H", 0.6667, 0.6667, 0.3223], ["H", 0.6667, 0.1667, 0.3223], ["H", 0.8333, 0.5, 0.3223], ["H", 0.0, 0.8333, 0.3223], ["H", 1.0, 0.3333, 0.3223], ["Ga", 0.997, 0.5065, 0.0018], ["Ga", 0.1682, 0.8335, 0.0035], ["Ga", 0.0001, 0.0007, 0.9999], ["Ga", 0.1681, 0.3381, 0.9995], ["Ga", 0.3328, 0.6662, 0.9994], ["Ga", 0.335, 0.1659, 0.0017], ["Ga", 0.4995, 0.4999, 0.9983], ["Ga", 0.6638, 0.8324, 0.0], ["Ga", 0.4998, 0.0002, 0.0018], ["Ga", 0.6677, 0.3357, 0.9992], ["Ga", 0.8319, 0.6679, 0.0015], ["Ga", 0.8353, 0.1706, 0.9959], ["N", 0.1698, 0.6678, 0.0141], ["N", 0.3354, 0.0019, 0.015], ["N", 0.1671, 0.1688, 0.012], ["N", 0.3354, 0.5011, 0.0125], ["N", 0.4983, 0.8325, 0.013], ["N", 0.4998, 0.335, 0.0125], ["N", 0.6627, 0.6658, 0.0128], ["N", 0.8329, 0.0036, 0.0112], ["N", 0.6702, 0.1678, 0.0114], ["N", 0.8292, 0.5009, 0.0143], ["N", 0.0, 0.8355, 0.0136], ["N", 0.9977, 0.3344, 0.0115], ["Ga", 0.1677, 0.6665, 0.0529], ["Ga", 0.3341, 0.0006, 0.0535], ["Ga", 0.1667, 0.1671, 0.052], ["Ga", 0.3342, 0.5003, 0.0519], ["Ga", 0.4995, 0.8326, 0.0523], ["Ga", 0.5007, 0.3344, 0.052], ["Ga", 0.6655, 0.6661, 0.0521], ["Ga", 0.8331, 0.0011, 0.0514], ["Ga", 0.6683, 0.1675, 0.0516], ["Ga", 0.8325, 0.4999, 0.0528], ["Ga", 0.9996, 0.8337, 0.0528], ["Ga", 0.9991, 0.3326, 0.0516], ["N", 0.0, 0.5, 0.0652], ["N", 0.1667, 0.8333, 0.0652], ["N", 0.0, 0.0, 0.0652], ["N", 0.1667, 0.3333, 0.0652], ["N", 0.3333, 0.6667, 0.0652], ["N", 0.3333, 0.1667, 0.0652], ["N", 0.5, 0.5, 0.0652], ["N", 0.6667, 0.8333, 0.0652], ["N", 0.5, 0.0, 0.0652], ["N", 0.6667, 0.3333, 0.0652], ["N", 0.8333, 0.6667, 0.0652], ["N", 0.8333, 0.1667, 0.0652], ["Ga", 0.0, 0.5, 0.1046], ["Ga", 0.1667, 0.8333, 0.1046], ["Ga", 0.0, 0.0, 0.1046], ["Ga", 0.1667, 0.3333, 0.1046], ["Ga", 0.3333, 0.6667, 0.1046], ["Ga", 0.3333, 0.1667, 0.1046], ["Ga", 0.5, 0.5, 0.1046], ["Ga", 0.6667, 0.8333, 0.1046], ["Ga", 0.5, 0.0, 0.1046], ["Ga", 0.6667, 0.3333, 0.1046], ["Ga", 0.8333, 0.6667, 0.1046], ["Ga", 0.8333, 0.1667, 0.1046], ["N", 0.1667, 0.6667, 0.1175], ["N", 0.3333, 1.0, 0.1175], ["N", 0.1667, 0.1667, 0.1175], ["N", 0.3333, 0.5, 0.1175], ["N", 0.5, 0.8333, 0.1175], ["N", 0.5, 0.3333, 0.1175], ["N", 0.6667, 0.6667, 0.1175], ["N", 0.8333, 1.0, 0.1175], ["N", 0.6667, 0.1667, 0.1175], ["N", 0.8333, 0.5, 0.1175], ["N", 0.0, 0.8333, 0.1175], ["N", 1.0, 0.3333, 0.1175], ["Ga", 0.1667, 0.6667, 0.1569], ["Ga", 0.3333, 1.0, 0.1569], ["Ga", 0.1667, 0.1667, 0.1569], ["Ga", 0.3333, 0.5, 0.1569], ["Ga", 0.5, 0.8333, 0.1569], ["Ga", 0.5, 0.3333, 0.1569], ["Ga", 0.6667, 0.6667, 0.1569], ["Ga", 0.8333, 1.0, 0.1569], ["Ga", 0.6667, 0.1667, 0.1569], ["Ga", 0.8333, 0.5, 0.1569], ["Ga", 0.0, 0.8333, 0.1569], ["Ga", 1.0, 0.3333, 0.1569], ["N", 0.0, 0.5, 0.1698], ["N", 0.1667, 0.8333, 0.1698], ["N", 0.0, 0.0, 0.1698], ["N", 0.1667, 0.3333, 0.1698], ["N", 0.3333, 0.6667, 0.1698], ["N", 0.3333, 0.1667, 0.1698], ["N", 0.5, 0.5, 0.1698], ["N", 0.6667, 0.8333, 0.1698], ["N", 0.5, 0.0, 0.1698], ["N", 0.6667, 0.3333, 0.1698], ["N", 0.8333, 0.6667, 0.1698], ["N", 0.8333, 0.1667, 0.1698], ["Ga", 0.0, 0.5, 0.2092], ["Ga", 0.1667, 0.8333, 0.2092], ["Ga", 0.0, 0.0, 0.2092], ["Ga", 0.1667, 0.3333, 0.2092], ["Ga", 0.3333, 0.6667, 0.2092], ["Ga", 0.3333, 0.1667, 0.2092], ["Ga", 0.5, 0.5, 0.2092], ["Ga", 0.6667, 0.8333, 0.2092], ["Ga", 0.5, 0.0, 0.2092], ["Ga", 0.6667, 0.3333, 0.2092], ["Ga", 0.8333, 0.6667, 0.2092], ["Ga", 0.8333, 0.1667, 0.2092], ["N", 0.1667, 0.6667, 0.222], ["N", 0.3333, 1.0, 0.222], ["N", 0.1667, 0.1667, 0.222], ["N", 0.3333, 0.5, 0.222], ["N", 0.5, 0.8333, 0.222], ["N", 0.5, 0.3333, 0.222], ["N", 0.6667, 0.6667, 0.222], ["N", 0.8333, 1.0, 0.222], ["N", 0.6667, 0.1667, 0.222], ["N", 0.8333, 0.5, 0.222], ["N", 0.0, 0.8333, 0.222], ["N", 1.0, 0.3333, 0.222], ["H", 0.3333, 1.0, 0.2426], ["H", 0.1667, 0.1667, 0.2426], ["H", 0.3333, 0.5, 0.2426], ["H", 0.5, 0.8333, 0.2426], ["H", 0.6667, 0.6667, 0.2426], ["H", 0.6667, 0.1667, 0.2426], ["H", 0.8333, 0.5, 0.2426], ["H", 0.0, 0.8333, 0.2426], ["H", 1.0, 0.3333, 0.2426], ["Zn", 0.5892, 0.9869, 0.6687], ["Zn", 0.5647, 0.5989, 0.6827], ["O", 0.3514, 0.1444, 0.9641], ["O", 0.328, 0.6531, 0.9617], ["O", 0.6659, 0.3181, 0.708], ["O", 0.0022, 0.5512, 0.9665], ["Zn", 0.1338, 0.4044, 0.8301], ["O", 0.4071, 0.9987, 0.7609], ["O", 0.7883, 0.2309, 0.7455], ["Si", 0.7423, 0.7335, 0.7274], ["O", 0.8395, 0.6947, 0.8595], ["O", 0.1709, 0.3524, 0.9624], ["O", 0.6248, 0.0591, 0.7067], ["O", 0.7361, 0.5421, 0.9169], ["Zn", 0.5084, 0.3177, 0.9436], ["O", 0.3516, 0.2786, 0.7115], ["Zn", 0.8456, 0.2441, 0.8676], ["Zn", 0.5185, 0.7481, 0.6264], ["O", 0.3344, 0.6858, 0.774], ["O", 0.6601, 0.1777, 0.6536], ["Zn", 0.4101, 0.8743, 0.7883], ["Zn", 0.5502, 0.0767, 0.9106], ["O", 0.5796, 0.4814, 0.8191], ["Zn", 0.4953, 0.7709, 0.8285], ["O", 1.0, 0.0007, 0.9618], ["O", 0.5034, 0.4929, 0.9593], ["O", 0.9944, 0.5835, 0.7176], ["O", 0.6291, 0.574, 0.7176], ["Zn", 0.2859, 0.3964, 0.7257], ["Zn", 0.6765, 0.6557, 0.8384], ["Zn", 0.9713, 0.2806, 0.7637], ["O", 0.671, 0.8251, 0.6003], ["O", 0.0526, 0.3588, 0.8656], ["Zn", 0.6497, 0.1574, 0.6158], ["Zn", 0.3731, 0.3315, 0.8304], ["O", 0.9804, 0.4877, 0.6014], ["Zn", 0.1707, 0.3031, 0.8905], ["Zn", 0.8366, 0.5125, 0.947], ["O", 0.186, 0.8693, 0.9667], ["O", 0.433, 0.8278, 0.6533], ["Zn", 0.6279, 0.3245, 0.8278], ["Zn", 0.4803, 0.8189, 0.9456], ["O", 0.2672, 0.8766, 0.8123], ["Zn", 0.7053, 0.3145, 0.7671], ["O", 0.1409, 0.4187, 0.7428], ["O", 0.879, 0.2931, 0.695], ["Zn", 0.3779, 0.5549, 0.8697], ["O", 0.2879, 0.2694, 0.9203], ["O", 0.0246, 0.7941, 0.9136], ["O", 0.7664, 0.9996, 0.6527], ["Zn", 0.6913, 0.3921, 0.8934], ["O", 0.228, 0.3276, 0.8075], ["Zn", 0.8996, 0.0003, 0.8369], ["O", 0.7013, 0.3496, 0.6021], ["Zn", 0.5282, 0.4731, 0.7824], ["Zn", 0.4733, 0.6935, 0.7488], ["Zn", 0.1367, 0.5152, 0.9501], ["O", 0.9935, 0.6436, 0.8215], ["Zn", 0.2669, 0.0274, 0.8335], ["O", 0.4127, 0.4972, 0.7581], ["Zn", 0.1119, 0.5204, 0.8915], ["Zn", 0.7566, 0.9007, 0.7834], ["O", 0.0979, 0.722, 0.7592], ["O", 0.1899, 0.3405, 0.5988], ["O", 0.8358, 0.1734, 0.6012], ["Zn", 0.9308, 0.4921, 0.797], ["Zn", 0.3411, 0.1756, 0.8937], ["O", 0.3234, 0.1892, 0.5998], ["O", 0.9032, 0.1038, 0.7862], ["Si", 0.7404, 0.2247, 0.7142], ["O", 0.1947, 0.0696, 0.7739], ["Zn", 0.192, 0.6259, 0.7414], ["Zn", 0.7508, 0.1181, 0.8103], ["O", 0.6753, 0.7765, 0.7531], ["O", 0.5642, 0.716, 0.86], ["O", 0.7932, 0.8188, 0.8148], ["Zn", 0.1921, 0.7087, 0.8343], ["Zn", 0.4664, 0.9503, 0.7297], ["Zn", 0.1289, 0.1731, 0.9435], ["O", 0.8499, 0.4757, 0.6477], ["Zn", 0.9575, 0.7966, 0.8242], ["Zn", 0.8213, 0.9652, 0.9434], ["O", 0.568, 0.4342, 0.6596], ["O", 0.1143, 0.6712, 0.8725], ["Zn", 0.0785, 0.1226, 0.6437], ["Zn", 0.0961, 0.1314, 0.7957], ["Zn", 0.8175, 0.8642, 0.6666], ["Zn", 0.3329, 0.8367, 0.6197], ["O", 0.3349, 0.3593, 0.8663], ["O", 0.1681, 0.833, 0.6039], ["Si", 0.3308, 0.9926, 0.9534], ["Zn", 0.6367, 0.5605, 0.6281], ["O", 0.5294, 0.897, 0.9105], ["Zn", 0.3923, 0.1583, 0.7779], ["Zn", 0.3303, 0.6936, 0.6828], ["Zn", 0.6297, 0.8331, 0.891], ["Si", 0.32, 0.3228, 0.6116], ["O", 0.8431, 0.1619, 0.9562], ["Zn", 0.0182, 0.3385, 0.6134], ["O", 0.5418, 0.3266, 0.7633], ["O", 0.6748, 0.3479, 0.9628], ["O", 0.7643, 0.3748, 0.8598], ["Zn", 0.0534, 0.8839, 0.6219], ["Zn", 0.9771, 0.5003, 0.6835], ["Zn", 0.01, 0.8307, 0.9492], ["O", 0.3503, 0.6817, 0.6035], ["Zn", 0.8471, 0.1928, 0.6624], ["O", 0.429, 0.1963, 0.8185], ["Zn", 0.8502, 0.7272, 0.8972], ["O", 0.2745, 0.021, 0.871], ["Zn", 0.9187, 0.5714, 0.858], ["O", 0.6493, 0.8256, 0.9629], ["O", 0.8863, 0.7411, 0.7373], ["Zn", 0.3414, 0.4633, 0.9377], ["O", 0.7562, 0.8173, 0.9152], ["O", 0.9957, 0.1737, 0.915], ["O", 0.6364, 0.7039, 0.6499], ["O", 0.7578, 0.8304, 0.7024], ["O", 0.8219, 0.6184, 0.6051], ["O", 0.2777, 0.2903, 0.6432], ["O", 0.3288, 0.9804, 0.9217], ["O", 0.375, 0.7531, 0.72], ["O", 0.3567, 0.5119, 0.6871], ["Zn", 0.3857, 0.3273, 0.6757], ["Si", 0.9476, 0.6371, 0.7436], ["Zn", 0.1849, 0.8967, 0.7753], ["O", 0.4643, 0.9786, 0.9646], ["O", 0.5299, 0.2405, 0.9086], ["O", 0.9878, 0.409, 0.9231], ["Zn", 0.6721, 0.6607, 0.9435], ["O", 0.7666, 0.1912, 0.9051], ["Si", 0.8432, 0.4853, 0.6155], ["O", 0.7943, 0.0805, 0.8465], ["O", 0.4932, 0.0009, 0.6013], ["O", 0.1519, 0.5743, 0.6665], ["Zn", 0.1854, 0.8575, 0.8926], ["O", 0.8347, 0.6854, 0.9647], ["O", 0.0511, 0.4169, 0.7954], ["Zn", 0.8169, 0.9928, 0.6154], ["O", 0.7468, 0.2887, 0.8042], ["O", 0.2808, 0.5209, 0.9052], ["Zn", 0.1913, 0.4266, 0.6646], ["Zn", 0.6696, 0.3437, 0.6681], ["O", 0.009, 0.9373, 0.6546], ["O", 0.4682, 0.4668, 0.6031], ["Zn", 0.5394, 0.3712, 0.7256], ["Si", 0.8979, 0.2379, 0.9257], ["O", 0.9955, 0.0093, 0.6027], ["O", 0.8435, 0.5169, 0.7646], ["O", 0.0678, 0.0015, 0.828], ["O", 0.3062, 0.617, 0.837], ["O", 0.5932, 0.9162, 0.8028], ["Zn", 0.2485, 0.4791, 0.7806], ["O", 0.033, 0.2701, 0.6481]]}, "structure_after_r2scan": {"lattice_angstrom": [[9.567, 5.524, 0.0], [-9.567, 5.524, 0.0], [0.0, 0.0, 49.67]], "sites_fractional": [["Ga", 0.003, 0.5017, 0.5632], ["Ga", 0.1681, 0.8323, 0.5667], ["Ga", 0.0008, 0.0017, 0.5656], ["Ga", 0.1712, 0.3326, 0.5615], ["Ga", 0.3385, 0.6673, 0.5672], ["Ga", 0.3331, 0.1636, 0.5639], ["Ga", 0.4987, 0.4967, 0.565], ["Ga", 0.6648, 0.8317, 0.5644], ["Ga", 0.4982, 0.9963, 0.5649], ["Ga", 0.6695, 0.3334, 0.5641], ["Ga", 0.8322, 0.662, 0.5663], ["Ga", 0.8329, 0.1649, 0.5639], ["N", 0.1706, 0.6675, 0.5528], ["N", 0.3314, 0.9974, 0.552], ["N", 0.1662, 0.1635, 0.5507], ["N", 0.3374, 0.5025, 0.5515], ["N", 0.4998, 0.832, 0.5514], ["N", 0.5027, 0.3326, 0.552], ["N", 0.6669, 0.6619, 0.553], ["N", 0.834, 0.999, 0.5516], ["N", 0.6663, 0.1659, 0.5519], ["N", 0.8354, 0.5005, 0.5515], ["N", 0.9985, 0.8303, 0.5538], ["N", 0.0023, 0.3336, 0.5518], ["Ga", 0.1685, 0.6678, 0.5132], ["Ga", 0.3329, 0.9993, 0.5128], ["Ga", 0.1662, 0.1654, 0.512], ["Ga", 0.3348, 0.5019, 0.5125], ["Ga", 0.4996, 0.833, 0.5127], ["Ga", 0.5004, 0.3334, 0.5126], ["Ga", 0.6669, 0.6659, 0.5131], ["Ga", 0.8336, 0.9997, 0.5126], ["Ga", 0.6661, 0.1661, 0.5126], ["Ga", 0.8334, 0.5005, 0.5124], ["Ga", 0.9999, 0.8328, 0.5136], ["Ga", 1.0, 0.3332, 0.5122], ["N", 0.0, 0.5, 0.4997], ["N", 0.1667, 0.8333, 0.4997], ["N", 0.0, 0.0, 0.4997], ["N", 0.1667, 0.3333, 0.4997], ["N", 0.3333, 0.6667, 0.4997], ["N", 0.3333, 0.1667, 0.4997], ["N", 0.5, 0.5, 0.4997], ["N", 0.6667, 0.8333, 0.4997], ["N", 0.5, 0.0, 0.4997], ["N", 0.6667, 0.3333, 0.4997], ["N", 0.8333, 0.6667, 0.4997], ["N", 0.8333, 0.1667, 0.4997], ["Ga", 0.0, 0.5, 0.4603], ["Ga", 0.1667, 0.8333, 0.4603], ["Ga", 0.0, 0.0, 0.4603], ["Ga", 0.1667, 0.3333, 0.4603], ["Ga", 0.3333, 0.6667, 0.4603], ["Ga", 0.3333, 0.1667, 0.4603], ["Ga", 0.5, 0.5, 0.4603], ["Ga", 0.6667, 0.8333, 0.4603], ["Ga", 0.5, 0.0, 0.4603], ["Ga", 0.6667, 0.3333, 0.4603], ["Ga", 0.8333, 0.6667, 0.4603], ["Ga", 0.8333, 0.1667, 0.4603], ["N", 0.1667, 0.6667, 0.4474], ["N", 0.3333, 1.0, 0.4474], ["N", 0.1667, 0.1667, 0.4474], ["N", 0.3333, 0.5, 0.4474], ["N", 0.5, 0.8333, 0.4474], ["N", 0.5, 0.3333, 0.4474], ["N", 0.6667, 0.6667, 0.4474], ["N", 0.8333, 1.0, 0.4474], ["N", 0.6667, 0.1667, 0.4474], ["N", 0.8333, 0.5, 0.4474], ["N", 0.0, 0.8333, 0.4474], ["N", 1.0, 0.3333, 0.4474], ["Ga", 0.1667, 0.6667, 0.408], ["Ga", 0.3333, 1.0, 0.408], ["Ga", 0.1667, 0.1667, 0.408], ["Ga", 0.3333, 0.5, 0.408], ["Ga", 0.5, 0.8333, 0.408], ["Ga", 0.5, 0.3333, 0.408], ["Ga", 0.6667, 0.6667, 0.408], ["Ga", 0.8333, 1.0, 0.408], ["Ga", 0.6667, 0.1667, 0.408], ["Ga", 0.8333, 0.5, 0.408], ["Ga", 0.0, 0.8333, 0.408], ["Ga", 1.0, 0.3333, 0.408], ["N", 0.0, 0.5, 0.3951], ["N", 0.1667, 0.8333, 0.3951], ["N", 0.0, 0.0, 0.3951], ["N", 0.1667, 0.3333, 0.3951], ["N", 0.3333, 0.6667, 0.3951], ["N", 0.3333, 0.1667, 0.3951], ["N", 0.5, 0.5, 0.3951], ["N", 0.6667, 0.8333, 0.3951], ["N", 0.5, 0.0, 0.3951], ["N", 0.6667, 0.3333, 0.3951], ["N", 0.8333, 0.6667, 0.3951], ["N", 0.8333, 0.1667, 0.3951], ["Ga", 0.0, 0.5, 0.3557], ["Ga", 0.1667, 0.8333, 0.3557], ["Ga", 0.0, 0.0, 0.3557], ["Ga", 0.1667, 0.3333, 0.3557], ["Ga", 0.3333, 0.6667, 0.3557], ["Ga", 0.3333, 0.1667, 0.3557], ["Ga", 0.5, 0.5, 0.3557], ["Ga", 0.6667, 0.8333, 0.3557], ["Ga", 0.5, 0.0, 0.3557], ["Ga", 0.6667, 0.3333, 0.3557], ["Ga", 0.8333, 0.6667, 0.3557], ["Ga", 0.8333, 0.1667, 0.3557], ["N", 0.1667, 0.6667, 0.3428], ["N", 0.3333, 1.0, 0.3428], ["N", 0.1667, 0.1667, 0.3428], ["N", 0.3333, 0.5, 0.3428], ["N", 0.5, 0.8333, 0.3428], ["N", 0.5, 0.3333, 0.3428], ["N", 0.6667, 0.6667, 0.3428], ["N", 0.8333, 1.0, 0.3428], ["N", 0.6667, 0.1667, 0.3428], ["N", 0.8333, 0.5, 0.3428], ["N", 0.0, 0.8333, 0.3428], ["N", 1.0, 0.3333, 0.3428], ["H", 0.3333, 1.0, 0.3223], ["H", 0.1667, 0.1667, 0.3223], ["H", 0.3333, 0.5, 0.3223], ["H", 0.5, 0.8333, 0.3223], ["H", 0.6667, 0.6667, 0.3223], ["H", 0.6667, 0.1667, 0.3223], ["H", 0.8333, 0.5, 0.3223], ["H", 0.0, 0.8333, 0.3223], ["H", 1.0, 0.3333, 0.3223], ["Ga", 0.9981, 0.5058, 0.0016], ["Ga", 0.1654, 0.8328, 0.0039], ["Ga", 0.9972, 1.0, 0.9997], ["Ga", 0.168, 0.3359, 0.9995], ["Ga", 0.3343, 0.6679, 0.9989], ["Ga", 0.3333, 0.1644, 0.0011], ["Ga", 0.4978, 0.4981, 0.9977], ["Ga", 0.6653, 0.8355, 0.9991], ["Ga", 0.4993, 0.9998, 0.0021], ["Ga", 0.6674, 0.3354, 0.9999], ["Ga", 0.8314, 0.668, 0.001], ["Ga", 0.8349, 0.1746, 0.9967], ["N", 0.1704, 0.6684, 0.0139], ["N", 0.334, 0.0015, 0.015], ["N", 0.1663, 0.1669, 0.0121], ["N", 0.3353, 0.5013, 0.0122], ["N", 0.4994, 0.8328, 0.013], ["N", 0.4979, 0.3339, 0.0124], ["N", 0.6619, 0.666, 0.012], ["N", 0.8321, 0.0053, 0.0115], ["N", 0.6679, 0.1678, 0.0122], ["N", 0.8306, 0.502, 0.0141], ["N", 0.9976, 0.8349, 0.0138], ["N", 0.0003, 0.336, 0.0122], ["Ga", 0.1678, 0.6664, 0.0527], ["Ga", 0.334, 0.0008, 0.0534], ["Ga", 0.1665, 0.1667, 0.0519], ["Ga", 0.3341, 0.5004, 0.0516], ["Ga", 0.4997, 0.8325, 0.0521], ["Ga", 0.5001, 0.3342, 0.0519], ["Ga", 0.6652, 0.6662, 0.0516], ["Ga", 0.8328, 0.0012, 0.0513], ["Ga", 0.6679, 0.1673, 0.0518], ["Ga", 0.8329, 0.5003, 0.0527], ["Ga", 0.999, 0.8336, 0.0527], ["Ga", 0.9996, 0.3329, 0.0516], ["N", 0.0, 0.5, 0.0652], ["N", 0.1667, 0.8333, 0.0652], ["N", 0.0, 0.0, 0.0652], ["N", 0.1667, 0.3333, 0.0652], ["N", 0.3333, 0.6667, 0.0652], ["N", 0.3333, 0.1667, 0.0652], ["N", 0.5, 0.5, 0.0652], ["N", 0.6667, 0.8333, 0.0652], ["N", 0.5, 0.0, 0.0652], ["N", 0.6667, 0.3333, 0.0652], ["N", 0.8333, 0.6667, 0.0652], ["N", 0.8333, 0.1667, 0.0652], ["Ga", 0.0, 0.5, 0.1046], ["Ga", 0.1667, 0.8333, 0.1046], ["Ga", 0.0, 0.0, 0.1046], ["Ga", 0.1667, 0.3333, 0.1046], ["Ga", 0.3333, 0.6667, 0.1046], ["Ga", 0.3333, 0.1667, 0.1046], ["Ga", 0.5, 0.5, 0.1046], ["Ga", 0.6667, 0.8333, 0.1046], ["Ga", 0.5, 0.0, 0.1046], ["Ga", 0.6667, 0.3333, 0.1046], ["Ga", 0.8333, 0.6667, 0.1046], ["Ga", 0.8333, 0.1667, 0.1046], ["N", 0.1667, 0.6667, 0.1175], ["N", 0.3333, 1.0, 0.1175], ["N", 0.1667, 0.1667, 0.1175], ["N", 0.3333, 0.5, 0.1175], ["N", 0.5, 0.8333, 0.1175], ["N", 0.5, 0.3333, 0.1175], ["N", 0.6667, 0.6667, 0.1175], ["N", 0.8333, 1.0, 0.1175], ["N", 0.6667, 0.1667, 0.1175], ["N", 0.8333, 0.5, 0.1175], ["N", 0.0, 0.8333, 0.1175], ["N", 1.0, 0.3333, 0.1175], ["Ga", 0.1667, 0.6667, 0.1569], ["Ga", 0.3333, 1.0, 0.1569], ["Ga", 0.1667, 0.1667, 0.1569], ["Ga", 0.3333, 0.5, 0.1569], ["Ga", 0.5, 0.8333, 0.1569], ["Ga", 0.5, 0.3333, 0.1569], ["Ga", 0.6667, 0.6667, 0.1569], ["Ga", 0.8333, 1.0, 0.1569], ["Ga", 0.6667, 0.1667, 0.1569], ["Ga", 0.8333, 0.5, 0.1569], ["Ga", 0.0, 0.8333, 0.1569], ["Ga", 1.0, 0.3333, 0.1569], ["N", 0.0, 0.5, 0.1698], ["N", 0.1667, 0.8333, 0.1698], ["N", 0.0, 0.0, 0.1698], ["N", 0.1667, 0.3333, 0.1698], ["N", 0.3333, 0.6667, 0.1698], ["N", 0.3333, 0.1667, 0.1698], ["N", 0.5, 0.5, 0.1698], ["N", 0.6667, 0.8333, 0.1698], ["N", 0.5, 0.0, 0.1698], ["N", 0.6667, 0.3333, 0.1698], ["N", 0.8333, 0.6667, 0.1698], ["N", 0.8333, 0.1667, 0.1698], ["Ga", 0.0, 0.5, 0.2092], ["Ga", 0.1667, 0.8333, 0.2092], ["Ga", 0.0, 0.0, 0.2092], ["Ga", 0.1667, 0.3333, 0.2092], ["Ga", 0.3333, 0.6667, 0.2092], ["Ga", 0.3333, 0.1667, 0.2092], ["Ga", 0.5, 0.5, 0.2092], ["Ga", 0.6667, 0.8333, 0.2092], ["Ga", 0.5, 0.0, 0.2092], ["Ga", 0.6667, 0.3333, 0.2092], ["Ga", 0.8333, 0.6667, 0.2092], ["Ga", 0.8333, 0.1667, 0.2092], ["N", 0.1667, 0.6667, 0.222], ["N", 0.3333, 1.0, 0.222], ["N", 0.1667, 0.1667, 0.222], ["N", 0.3333, 0.5, 0.222], ["N", 0.5, 0.8333, 0.222], ["N", 0.5, 0.3333, 0.222], ["N", 0.6667, 0.6667, 0.222], ["N", 0.8333, 1.0, 0.222], ["N", 0.6667, 0.1667, 0.222], ["N", 0.8333, 0.5, 0.222], ["N", 0.0, 0.8333, 0.222], ["N", 1.0, 0.3333, 0.222], ["H", 0.3333, 1.0, 0.2426], ["H", 0.1667, 0.1667, 0.2426], ["H", 0.3333, 0.5, 0.2426], ["H", 0.5, 0.8333, 0.2426], ["H", 0.6667, 0.6667, 0.2426], ["H", 0.6667, 0.1667, 0.2426], ["H", 0.8333, 0.5, 0.2426], ["H", 0.0, 0.8333, 0.2426], ["H", 1.0, 0.3333, 0.2426], ["Zn", 0.5942, 0.9824, 0.6689], ["Zn", 0.576, 0.5997, 0.6838], ["O", 0.3483, 0.1395, 0.9633], ["O", 0.3319, 0.6569, 0.9614], ["O", 0.6576, 0.2993, 0.7082], ["O", 0.0061, 0.545, 0.9659], ["Zn", 0.1377, 0.4, 0.8298], ["O", 0.4084, 0.9898, 0.7609], ["O", 0.794, 0.2262, 0.7456], ["Si", 0.747, 0.7326, 0.7286], ["O", 0.8501, 0.6954, 0.8587], ["O", 0.1752, 0.3444, 0.9623], ["O", 0.6336, 0.0501, 0.7071], ["O", 0.763, 0.5344, 0.9152], ["Zn", 0.5118, 0.3057, 0.944], ["O", 0.3539, 0.2768, 0.7119], ["Zn", 0.851, 0.2401, 0.8688], ["Zn", 0.5205, 0.744, 0.627], ["O", 0.3457, 0.6833, 0.7767], ["O", 0.6627, 0.1726, 0.6538], ["Zn", 0.4243, 0.8784, 0.7893], ["Zn", 0.4856, 0.0461, 0.9011], ["O", 0.5903, 0.4797, 0.8182], ["Zn", 0.4939, 0.7589, 0.8267], ["O", 0.9901, 0.9941, 0.9623], ["O", 0.4988, 0.4832, 0.9585], ["O", 0.9376, 0.5704, 0.7135], ["O", 0.6338, 0.5712, 0.7195], ["Zn", 0.2928, 0.3976, 0.726], ["Zn", 0.6911, 0.6566, 0.8366], ["Zn", 0.9774, 0.2783, 0.764], ["O", 0.6707, 0.8267, 0.6005], ["O", 0.0606, 0.3571, 0.8657], ["Zn", 0.6514, 0.1546, 0.6161], ["Zn", 0.3862, 0.3309, 0.8283], ["O", 0.9812, 0.4851, 0.6012], ["Zn", 0.1748, 0.3101, 0.8875], ["Zn", 0.8409, 0.5107, 0.9478], ["O", 0.1768, 0.8659, 0.9673], ["O", 0.4359, 0.824, 0.6537], ["Zn", 0.6385, 0.3202, 0.8283], ["Zn", 0.4832, 0.8255, 0.9439], ["O", 0.2737, 0.869, 0.8127], ["Zn", 0.7117, 0.3108, 0.7673], ["O", 0.1478, 0.4204, 0.7429], ["O", 0.8819, 0.2905, 0.6952], ["Zn", 0.3944, 0.5508, 0.8687], ["O", 0.2515, 0.2511, 0.9159], ["O", 0.0217, 0.8528, 0.9104], ["O", 0.7735, 0.9981, 0.6533], ["Zn", 0.7069, 0.3627, 0.8971], ["O", 0.2327, 0.3208, 0.808], ["Zn", 0.9103, 0.994, 0.8388], ["O", 0.7022, 0.3465, 0.6019], ["Zn", 0.5415, 0.4709, 0.7815], ["Zn", 0.4802, 0.6904, 0.7501], ["Zn", 0.1446, 0.5108, 0.9508], ["O", 0.0025, 0.6384, 0.8223], ["Zn", 0.2848, 0.0227, 0.8345], ["O", 0.4181, 0.4938, 0.759], ["Zn", 0.1291, 0.5277, 0.8918], ["Zn", 0.7688, 0.901, 0.7837], ["O", 0.1033, 0.7148, 0.7539], ["O", 0.191, 0.3389, 0.5991], ["O", 0.8382, 0.1717, 0.6013], ["Zn", 0.9357, 0.4871, 0.7977], ["Zn", 0.3508, 0.2023, 0.8879], ["O", 0.3237, 0.1878, 0.6], ["O", 0.9149, 0.1035, 0.7867], ["Si", 0.7438, 0.2179, 0.7145], ["O", 0.1968, 0.0541, 0.7759], ["Zn", 0.209, 0.6246, 0.7448], ["Zn", 0.7648, 0.1166, 0.8114], ["O", 0.6799, 0.783, 0.753], ["O", 0.5729, 0.7122, 0.8577], ["O", 0.8143, 0.8234, 0.8145], ["Zn", 0.1961, 0.7016, 0.8353], ["Zn", 0.4759, 0.9462, 0.7302], ["Zn", 0.1061, 0.161, 0.9417], ["O", 0.8513, 0.4716, 0.6474], ["Zn", 0.9759, 0.798, 0.8252], ["Zn", 0.8153, 0.9463, 0.9382], ["O", 0.5733, 0.4316, 0.6606], ["O", 0.1149, 0.6731, 0.8745], ["Zn", 0.081, 0.1228, 0.6442], ["Zn", 0.1015, 0.1216, 0.7972], ["Zn", 0.8239, 0.861, 0.6665], ["Zn", 0.3358, 0.8338, 0.6201], ["O", 0.3496, 0.353, 0.8652], ["O", 0.1704, 0.8305, 0.6041], ["Si", 0.3242, 0.984, 0.9539], ["Zn", 0.6381, 0.555, 0.629], ["O", 0.536, 0.908, 0.9085], ["Zn", 0.3953, 0.1508, 0.7782], ["Zn", 0.3382, 0.6913, 0.6839], ["Zn", 0.6176, 0.8257, 0.8889], ["Si", 0.3214, 0.3218, 0.6118], ["O", 0.8397, 0.2007, 0.9597], ["Zn", 0.0192, 0.3366, 0.6138], ["O", 0.5453, 0.3178, 0.7633], ["O", 0.676, 0.3531, 0.9638], ["O", 0.7698, 0.3682, 0.8596], ["Zn", 0.058, 0.8843, 0.6219], ["Zn", 0.9806, 0.5016, 0.6836], ["Zn", 0.0075, 0.8308, 0.9475], ["O", 0.3518, 0.6783, 0.6037], ["Zn", 0.8509, 0.1913, 0.6627], ["O", 0.4407, 0.1923, 0.8186], ["Zn", 0.8447, 0.7175, 0.8965], ["O", 0.3238, 0.026, 0.8724], ["Zn", 0.9183, 0.5638, 0.8586], ["O", 0.6521, 0.8313, 0.9619], ["O", 0.8879, 0.7455, 0.7416], ["Zn", 0.3368, 0.4463, 0.9358], ["O", 0.7244, 0.7809, 0.9136], ["O", 0.9346, 0.1239, 0.9195], ["O", 0.641, 0.7016, 0.6501], ["O", 0.7633, 0.8213, 0.7022], ["O", 0.8221, 0.6149, 0.605], ["O", 0.2811, 0.2902, 0.6435], ["O", 0.3114, 0.9513, 0.9229], ["O", 0.3824, 0.748, 0.7213], ["O", 0.3647, 0.5118, 0.6871], ["Zn", 0.3897, 0.3284, 0.6762], ["Si", 0.9411, 0.631, 0.7425], ["Zn", 0.1902, 0.882, 0.7742], ["O", 0.4576, 0.9723, 0.9653], ["O", 0.5167, 0.2367, 0.9082], ["O", 0.0181, 0.3978, 0.9222], ["Zn", 0.6648, 0.6502, 0.9437], ["O", 0.7705, 0.2228, 0.906], ["Si", 0.8438, 0.4823, 0.6154], ["O", 0.8081, 0.0792, 0.8477], ["O", 0.4936, 0.9993, 0.6014], ["O", 0.157, 0.574, 0.6679], ["Zn", 0.1752, 0.8627, 0.8919], ["O", 0.8343, 0.6826, 0.964], ["O", 0.0596, 0.4152, 0.7954], ["Zn", 0.8194, 0.991, 0.616], ["O", 0.7565, 0.2843, 0.8041], ["O", 0.302, 0.5285, 0.9036], ["Zn", 0.1971, 0.4272, 0.665], ["Zn", 0.6739, 0.3392, 0.6689], ["O", 0.0161, 0.9382, 0.6547], ["O", 0.47, 0.4654, 0.6034], ["Zn", 0.543, 0.3657, 0.7258], ["Si", 0.887, 0.238, 0.9282], ["O", 0.9965, 0.0053, 0.6028], ["O", 0.8504, 0.5149, 0.7655], ["O", 0.0856, 0.0021, 0.8316], ["O", 0.3079, 0.6081, 0.8376], ["O", 0.6041, 0.9139, 0.8036], ["Zn", 0.2564, 0.4723, 0.7817], ["O", 0.0375, 0.2712, 0.6485]]}, "definitions": "The barrier for holes is the channel's valence edge less the insulator's, and that for electrons is the insulator's conduction edge less the channel's. By our own rule, the glass's valence edge passes over one filled level for every 20 anions, which in oxides usually puts it 0.2 to 0.7 eV under the highest, and with nitrogen can put it further. Its conduction edge passes over up to as many empty levels that are spread over fewer than ten atoms.", "run_times": ["r²SCAN and HSE06 on the channel's crystal (4 atoms): 11 s on 16 vCPUs (Intel Xeon).", "melt, quench and vibrations of the glass with PET-MAD, 6 runs (137 atoms): 2,350 to 3,089 s each on 4 vCPUs (AMD EPYC).", "r²SCAN relaxation of the glass in the DFT code, 6 runs (137 atoms): 147 to 1,502 s each on 16 vCPUs (AMD EPYC, Intel Xeon).", "levels of the glass in the DFT code, once with HSE06 and twice with dielectric-dependent PBE0, 6 runs (137 atoms): 474 to 1,198 s each on 16 vCPUs (AMD EPYC, Intel Xeon).", "melt and quench of the insulator on the channel with PET-MAD, 10 runs (322 atoms): 1,281 to 2,316 s each on 16 vCPUs (AMD EPYC).", "r²SCAN relaxation of the stack in the DFT code, 10 runs (412 atoms): 392 to 889 s each on 16 vCPUs (AMD EPYC, Intel Xeon)."]}